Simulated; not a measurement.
{"material": "WS₂ on BiTeCl", "family": "stacked monolayers of unlike semiconductors", "design": {"first": "BiTeCl", "second": "WS2"}, "what": "The band offsets of one monolayer on another. The barrier for an electron is the second sheet's conduction edge less the first's, and for a hole the first's valence edge less the second's. Where a sheet's two faces are of different elements, the one named last faces the other sheet. A polar sheet's free structure may be given either way up. No sheet's stability was tested. Structures are Cartesian, in Å.", "method": "The programs are VASP 6.6.1 (our patched build r9) and our DFT code, both without spin polarisation. Each free sheet is relaxed in r²SCAN+rVV10 in VASP, within its structure type, after a rough relaxation in PBEsol. Its band edges against the vacuum are from HSE06 in VASP, plus a shift by spin–orbit coupling. Its r²SCAN edges, which are given for comparison, are also VASP's, without the coupling. For BiTeCl, the spin–orbit shift is the difference between HSE06's bands with and without the coupling, in our DFT code. That sheet's bands are then interpolated onto a finer k-mesh, with the help of r²SCAN's bands with the coupling, also from our DFT code. The rise in the vacuum level across BiTeCl is from HSE06 in VASP, plus what the coupling adds to it in our DFT code's HSE06. For WS₂, the spin–orbit shift is from r²SCAN in VASP. A slightly strained common cell gives the spacing, the binding and the dipole that joining makes, which is added to the offsets. The stack is relaxed in r²SCAN+rVV10 in VASP, with no dipole correction. Its binding and dipole are from single points in r²SCAN+rVV10 in our DFT code, with a dipole correction and without spin–orbit coupling. The common cell stands for a twisted or incommensurate stack, on which the spacing and binding depend. The sheets' mixing of states and screening of each other are left out, as are excitons, and an alloy is one ordered cell. The check against measurements used only VASP, with spin–orbit shifts from r²SCAN, so the steps in our DFT code are untested against measurement.", "check_against_measurements": {"summary": "No barrier for electrons was scored against a measurement in this family. Five between dichalcogenides of Mo, W or Pt were missed by 0.07 eV on average (Baranowski 2017, Li 2021, Catanzaro 2023, Zhao 2024, Zhang 2025). The one that was found for another sheet, from MoS₂ into BN, is converted from two measurements for holes that disagree (Xing 2020, Huberich 2026), and the calculation is 1.3 eV under their mean. The barrier for holes failed its check, mostly through doubtful measurements that it missed by up to 2.8 eV, as from WSe₂ into SnS₂ (Zribi 2019). It was 0.4 to 0.5 eV too small into BN from three dichalcogenides (Ulstrup 2019, Sushko 2020, Magorrian 2022), and 0.4 too large from MoSe₂ into PbI₂ (Xiao 2020). From WS₂ into GaS it is 0.97 eV, against 0.58 for stoichiometric GaS and 0.92 for a sulphur-poor film (Lu 2021). The least change below is a guess from those misses. No binding energy was checked.", "properties": {"barrier for electrons": {"bar": "unchecked", "least_change_taken_as_resolved": "0.6 eV"}}, "failed": {"barrier for holes": "an error in a change of 1.12 eV, against a bar of 0.35 and 1.07 for predicting no change, mostly through three doubtful measurements among nine"}}, "caution": "Some of these results are doubtful; see the notes after them.", "first": {"name": "BiTeCl", "formula": "BiTeCl", "structure_type": "octahedra, like CdI₂", "edges_against_the_facing_vacuum_eV": {"r2SCAN": {"valence": -7.133, "conduction": -4.96}, "HSE06": {"valence": -7.416, "conduction": -4.944}, "HSE06_with_spin_orbit_shift": {"valence": -7.183, "conduction": -5.846}}, "edges_in_this_cell's_zone": ["Γ", "Γ"], "gap_eV": 1.337, "least_direct_gap_eV": 1.337, "vacuum_rise_from_far_to_facing_side_eV": 1.3, "before_relaxing": {"symbols": ["Cl", "Bi", "Te"], "cell": [[3.7752, 0.0, 0.0], [-1.8876, 3.269419, 0.0], [0.0, 0.0, 17.550974]], "positions": [[0.0, 2.179613, 7.0], [0.0, 0.0, 8.489593], [1.8876, 1.089806, 10.550974]]}, "relaxed": {"symbols": ["Cl", "Bi", "Te"], "cell": [[4.247868, 0.0, 0.0], [-2.123934, 3.678762, 0.0], [0.0, 0.0, 17.38931]], "positions": [[-0.0, 2.452508, 7.0], [-0.0, 0.0, 8.623537], [2.123934, 1.226254, 10.38931]]}}, "second": {"name": "WS2", "formula": "WS2", "structure_type": "trigonal prisms, like MoS₂", "edges_against_the_facing_vacuum_eV": {"r2SCAN": {"valence": -5.894, "conduction": -3.929}, "HSE06": {"valence": -6.093, "conduction": -3.777}, "HSE06_with_spin_orbit_shift": {"valence": -5.878, "conduction": -3.834}}, "edges_in_this_cell's_zone": ["K", "K"], "gap_eV": 2.044, "least_direct_gap_eV": 2.044, "vacuum_rise_from_far_to_facing_side_eV": -0.0, "before_relaxing": {"symbols": ["S", "W", "S"], "cell": [[3.1702, 0.0, 0.0], [-1.5851, 2.745474, 0.0], [0.0, 0.0, 17.166287]], "positions": [[0.0, 1.830316, 7.0], [0.0, 0.0, 8.583144], [0.0, 1.830316, 10.166287]]}, "relaxed": {"symbols": ["S", "W", "S"], "cell": [[3.173337, 0.0, 0.0], [-1.586668, 2.74819, 0.0], [0.0, 0.0, 17.126216]], "positions": [[-0.0, 1.832127, 7.0], [-0.0, 0.0, 8.563108], [-0.0, 1.832127, 10.126216]]}}, "alignment": "type II, with electrons in BiTeCl and holes in WS₂, 0.03 eV apart", "barriers_from_first_into_second_eV": {"electron": 2.016, "hole": -1.308}, "stack": {"principal_strains": [[-0.0059, -0.0059], [0.006, 0.006]], "spacing_A": 3.312, "rigid_binding_meV_per_A2": 11.86, "rise_of_second_sheet_by_the_dipole_eV": 0.003, "before_relaxing": {"symbols": ["Cl", "Bi", "Te", "Cl", "Bi", "Te", "Cl", "Bi", "Te", "Cl", "Bi", "Te", "S", "W", "S", "S", "W", "S", "S", "W", "S", "S", "W", "S", "S", "W", "S", "S", "W", "S", "S", "W", "S"], "cell": [[8.445946, 0.0, 0.0], [-4.222973, 7.314403, 0.0], [0.0, 0.0, 23.854526]], "positions": [[0.0, 2.438134, 10.38931], [0.0, 0.0, 8.765773], [2.111487, 1.219067, 7.0], [-2.111486, 6.095336, 10.38931], [-2.111486, 3.657202, 8.765773], [0.0, 4.876269, 7.0], [4.222973, 2.438134, 10.38931], [4.222973, 0.0, 8.765773], [6.33446, 1.219067, 7.0], [2.111487, 6.095336, 10.38931], [2.111487, 3.657202, 8.765773], [4.222973, 4.876269, 7.0], [4.532973, 2.608134, 16.854526], [5.136255, 4.349659, 15.291418], [4.532973, 2.608134, 13.72831], [0.913282, 6.787793, 16.854526], [5.739537, 1.214915, 15.291418], [0.913282, 6.787793, 13.72831], [1.516564, 3.653049, 16.854526], [2.119846, 5.394574, 15.291418], [1.516564, 3.653049, 13.72831], [2.119846, 0.518304, 16.854526], [2.723127, 2.25983, 15.291418], [2.119846, 0.518304, 13.72831], [-1.499845, 4.697964, 16.854526], [-0.896564, 6.439489, 15.291418], [-1.499845, 4.697964, 13.72831], [7.549383, 1.563219, 16.854526], [-0.293282, 3.304744, 15.291418], [7.549383, 1.563219, 13.72831], [3.929691, 5.742878, 16.854526], [0.31, 0.17, 15.291418], [3.929691, 5.742878, 13.72831]]}, "relaxed": {"symbols": ["Cl", "Bi", "Te", "Cl", "Bi", "Te", "Cl", "Bi", "Te", "Cl", "Bi", "Te", "S", "W", "S", "S", "W", "S", "S", "W", "S", "S", "W", "S", "S", "W", "S", "S", "W", "S", "S", "W", "S"], "cell": [[8.445946, 0.0, 0.0], [-4.222973, 7.314403, 0.0], [0.0, 0.0, 23.835519]], "positions": [[0.003616, 2.44224, 10.408814], [0.000458, -0.000965, 8.776936], [2.111235, 1.219037, 7.000576], [-2.113271, 6.096512, 10.411856], [-2.110423, 3.658702, 8.774471], [-0.000524, 4.876273, 7.0], [4.218411, 2.435554, 10.392721], [4.222424, 0.000209, 8.77537], [6.334348, 1.218921, 7.000867], [2.114266, 6.09335, 10.410253], [2.110158, 3.657276, 8.776717], [4.223665, 4.877248, 7.000566], [4.531092, 2.608627, 16.835519], [5.137399, 4.350574, 15.277019], [4.534898, 2.609343, 13.731209], [0.912136, 6.785484, 16.832021], [5.739251, 1.213832, 15.280018], [0.911268, 6.790313, 13.717589], [1.515804, 3.653869, 16.830218], [2.119556, 5.394372, 15.272037], [1.518476, 3.653645, 13.712242], [2.120302, 0.518916, 16.831439], [2.721982, 2.260475, 15.276075], [2.120773, 0.523062, 13.713441], [-1.497616, 4.699032, 16.830249], [-0.897727, 6.440524, 15.271871], [-1.499084, 4.692972, 13.716024], [-0.894094, 1.561278, 16.832211], [-0.292624, 3.303059, 15.272535], [-0.900773, 1.558761, 13.719988], [3.928622, 5.743525, 16.830454], [0.311114, 0.169372, 15.272992], [3.930563, 5.742516, 13.714403]]}}, "notes_on_the_results": {"warnings": ["Whatever its alignment is said to be, the junction has next to no gap, by HSE06's or r²SCAN's edges or at the k-points of the strained stack. Electrons can then cross between the sheets, which the stack's coarse k-mesh counts badly, so the dipole, the barriers and the type of alignment are unreliable."]}, "run_times": ["HSE06 bands of a free sheet in our DFT code, on 12×12 k-points (3 atoms): 20 s on 16 vCPUs (Intel Xeon).", "HSE06 bands of a free sheet with spin–orbit coupling in our DFT code, on 12×12 k-points (3 atoms): 348 s on 16 vCPUs (Intel Xeon).", "r²SCAN bands of a free sheet with spin–orbit coupling in our DFT code, on 24×24 k-points (3 atoms): 67 s on 16 vCPUs (AMD EPYC).", "single point in r²SCAN+rVV10, in our DFT code, 3 runs (12 to 33 atoms): 9 to 17 s each on 8 vCPUs (AMD EPYC)."]}